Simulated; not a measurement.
{"material": "amorphous SiO₂/largely crystalline HfO₂ with an oxide layer of 75% Cs and 25% Mg", "family": "dipole layers between amorphous silica and largely crystalline hafnia", "design": {"dopant": "Cs", "codopant": "Mg", "share": 25}, "added_cations_1e14_per_cm2": {"Cs": 5.44, "Mg": 1.81}, "method": "Learned potentials made this structure. NEP89 quenched the two films, and PET-MAD relaxed them, and then, with every mass set to 25 u, melted the middle of the stack at 5000 K, held it at 3200 K for 4.5 ps, cooled it to 1400 K in 9 ps and then to 100 K, and relaxed it. r²SCAN at 500 eV (PAW, Γ point, dipole correction) then relaxed it for up to 12 steps, towards 0.12 eV/Å. Atoms tagged 0 stayed where the potentials put them, and those tagged 2 moved as one body. The undoped stacks' and crystalline oxides' values were calculated beforehand in the DFT code, with the same PAW files. A threshold shift is the vacuum step of a blank, which is the same stack with a layer of HfO₂, less this stack's.", "check_against_measurements": "This method missed its check: for six elements, differences between mean shifts were 0.32 V off, where 0.25 was allowed and predicting no change gives 0.44. That supports a large change's direction, and not its size. The other quantities are unchecked. No measured shift was compared for Cs.", "limits": "There is no silicon channel, gate metal or fixed charge, and the layer was put at the interface by hand. The potentials have no explicit long-range electrostatics. PET-MAD's energies favour large dipoles more than r²SCAN's do, so it probably exaggerates differences between layers. The slab's free faces can set its gap. The melt's height is fixed by an assumed volume for each oxide, which the added thickness mostly repeats.", "note": "This is one small glass. Its step scatters from glass to glass by 0.6 to 1.2 V, depending on the layer, so only the mean of many is a prediction. A state's shares are as the DFT code divides it among the atoms, and another division would give other shares.", "zero_of_the_shifts": "The blank only adds HfO₂ to HfO₂, which should shift nothing, yet its vacuum step lies 0.26 ± 0.05 V from that of the stack with no layer, for an unknown cause. So the zero of these shifts is unsure by about that much, and those from the blank were mostly more negative than the measured ones.", "threshold_shift_of_all_cells_V": {"mean": -1.752, "standard_error": 0.116, "cells": 122, "mean_from_the_stack_with_no_layer": -1.481}, "r2SCAN": {"vacuum_step_hafnia_less_silica_eV": -0.658, "slab_gap_eV": 3.695, "highest_filled_state_shares": {"O": 0.94, "Si": 0.05, "Hf": 0.0, "Cs": 0.01, "Mg": 0.0}, "lowest_empty_state_shares": {"O": 0.48, "Si": 0.03, "Hf": 0.09, "Cs": 0.37, "Mg": 0.02}, "threshold_shift_V": -0.965, "largest_force_left_eV_per_angstrom": 0.075, "dopants": {"Cs": {"effective_coordination_number": 5.52, "oxygen_bond_angstrom": 3.065, "share_of_its_oxygens_on_Si": 0.72, "share_of_its_oxygens_on_Hf": 0.45}, "Mg": {"effective_coordination_number": 4.09, "oxygen_bond_angstrom": 2.03, "share_of_its_oxygens_on_Si": 0.5, "share_of_its_oxygens_on_Hf": 0.62}}, "Si_O_Si_bridges": 43, "oxygens_on_one_Si": 10, "O_O_bonds": 0}, "structure_from_the_learned_potentials": {"cell_angstrom": [10.5, 10.5, 30.0], "elements": "O Si O Si O O O Si Si Si Si O O O O O O O Si O O O O O O O O Si Si O O O Si Si Si Si O O O O O Si O Si Si O O Si O O O Si Si Si O O Si O O O O O O O O O O Si Si O O Si O O O O Hf O Hf O Hf O O O O O O O Hf O O O O Hf O Hf Hf Hf Hf Hf O O O O O O O O Hf Hf O O O O O O O O Hf Hf O O Hf O Hf O O Hf O Hf O Hf O O Hf O Hf O Hf Hf O Hf O O Cs Mg O Mg Cs O Cs Cs O O O Cs Cs", "tags": "1110001101110111100011001101110100101100111100011110000000010000010000011221121111111212211212212211222212111121112221121222222221121121221211221111111111111", "positions_angstrom": [[10.217, 2.829, 10.835], [4.166, 1.119, 12.274], [6.977, 2.832, 10.023], [8.991, 2.382, 6.509], [5.299, 9.043, 7.408], [9.316, 6.219, 5.423], [3.682, 10.292, 12.927], [9.424, 1.456, 11.23], [4.609, 7.704, 7.991], [2.05, 5.149, 11.421], [6.738, 2.058, 12.708], [1.774, 10.06, 10.21], [9.418, 9.768, 7.771], [10.396, 0.33, 11.785], [7.061, 5.467, 9.964], [2.677, 6.592, 10.996], [4.365, 5.162, 9.666], [3.86, 3.095, 8.297], [1.38, 1.75, 6.868], [6.755, 5.609, 5.416], [5.81, 1.044, 11.842], [4.691, 7.702, 9.633], [10.026, 8.776, 5.422], [5.055, 3.831, 6.157], [6.24, 3.645, 12.268], [8.656, 0.834, 9.965], [8.08, 2.36, 7.863], [4.282, 6.47, 10.667], [9.896, 4.422, 10.994], [4.28, 2.355, 13.389], [10.437, 7.407, 7.621], [8.31, 1.797, 12.357], [5.292, 5.45, 6.089], [2.692, 6.386, 6.44], [2.624, 0.791, 9.628], [8.342, 5.941, 9.049], [5.123, 6.215, 12.0], [9.7, 5.329, 9.674], [0.071, 2.704, 6.782], [8.96, 0.892, 5.805], [2.008, 4.27, 10.004], [0.653, 9.423, 11.22], [0.476, 5.185, 11.892], [2.483, 1.138, 17.063], [9.948, 10.167, 6.272], [8.339, 5.241, 7.608], [8.464, 3.611, 5.59], [7.512, 1.578, 9.116], [3.778, 1.168, 16.112], [0.913, 8.553, 12.478], [1.677, 2.557, 16.994], [4.161, 2.634, 6.774], [5.199, 0.071, 7.923], [8.218, 5.172, 5.989], [0.951, 0.298, 6.27], [2.693, 2.35, 6.103], [10.4, 7.28, 5.99], [2.547, 5.174, 7.533], [3.906, 0.121, 8.902], [10.146, 8.683, 10.101], [8.208, 7.57, 8.89], [5.4, 6.366, 7.456], [3.919, 6.022, 5.406], [6.625, 0.3, 8.631], [1.715, 1.569, 8.432], [3.256, 1.605, 10.928], [4.995, 1.237, 6.797], [9.597, 8.398, 8.621], [3.162, 4.442, 8.861], [3.12, 7.67, 7.334], [1.366, 6.71, 5.588], [7.088, 4.174, 10.952], [6.44, 2.604, 16.936], [1.731, 9.802, 24.59], [1.732, 6.304, 24.594], [6.766, 1.892, 14.299], [4.014, 4.612, 20.38], [1.729, 2.801, 24.59], [5.173, 2.412, 15.411], [10.059, 6.368, 20.878], [3.977, 1.059, 20.467], [2.753, 6.31, 20.4], [2.729, 2.764, 20.644], [5.225, 6.267, 20.923], [5.337, 9.824, 21.019], [4.136, 4.554, 22.58], [8.075, 8.423, 18.877], [9.386, 4.559, 22.579], [2.882, 8.052, 24.166], [5.409, 8.376, 18.918], [0.154, 9.765, 20.82], [9.389, 8.051, 22.581], [2.777, 8.131, 18.664], [2.878, 1.052, 24.163], [6.657, 1.054, 22.777], [1.626, 6.375, 18.655], [0.296, 9.802, 23.061], [5.547, 6.303, 23.065], [4.074, 8.001, 20.339], [9.351, 8.222, 20.36], [9.382, 1.058, 22.578], [1.411, 4.554, 22.776], [9.422, 9.806, 24.529], [9.42, 2.806, 24.53], [7.765, 4.114, 19.54], [9.424, 6.303, 24.536], [1.638, 10.263, 16.938], [2.216, 6.129, 16.831], [1.511, 9.692, 19.006], [9.398, 4.543, 20.435], [6.661, 4.555, 22.774], [2.793, 1.124, 18.693], [10.37, 2.792, 20.862], [2.621, 4.446, 18.771], [4.132, 1.053, 22.58], [6.983, 6.303, 24.593], [4.173, 9.804, 24.538], [7.894, 1.22, 19.175], [6.367, 2.766, 18.921], [8.128, 1.054, 24.162], [2.846, 9.828, 20.544], [4.173, 6.301, 24.534], [8.132, 8.053, 24.164], [1.416, 8.053, 22.774], [2.878, 4.551, 24.164], [6.98, 2.805, 24.591], [6.663, 8.052, 22.776], [5.543, 2.805, 23.064], [6.982, 9.802, 24.591], [9.37, 0.917, 20.466], [5.375, 0.922, 19.0], [5.544, 9.802, 23.065], [8.114, 9.832, 20.945], [0.265, 8.031, 18.848], [0.293, 2.804, 23.061], [0.144, 4.58, 18.889], [8.13, 4.554, 24.164], [1.407, 1.053, 22.774], [1.374, 2.864, 19.128], [0.295, 6.304, 23.064], [5.338, 2.81, 20.87], [6.667, 9.825, 19.485], [4.138, 8.059, 22.583], [4.17, 2.803, 24.533], [6.817, 6.281, 17.453], [4.565, 4.503, 13.172], [5.039, 4.289, 18.624], [3.456, 4.625, 16.99], [3.559, 8.605, 15.116], [2.754, 4.534, 12.682], [1.392, 2.158, 13.75], [6.906, 8.77, 11.474], [0.227, 1.033, 18.979], [4.544, 4.269, 15.334], [8.48, 4.457, 11.765], [9.08, 1.201, 16.4], [0.338, 6.731, 14.404]]}, "structure_after_r2SCAN": {"cell_angstrom": [10.5, 10.5, 30.0], "elements": "O Si O Si O O O Si Si Si Si O O O O O O O Si O O O O O O O O Si Si O O O Si Si Si Si O O O O O Si O Si Si O O Si O O O Si Si Si O O Si O O O O O O O O O O Si Si O O Si O O O O Hf O Hf O Hf O O O O O O O Hf O O O O Hf O Hf Hf Hf Hf Hf O O O O O O O O Hf Hf O O O O O O O O Hf Hf O O Hf O Hf O O Hf O Hf O Hf O O Hf O Hf O Hf Hf O Hf O O Cs Mg O Mg Cs O Cs Cs O O O Cs Cs", "tags": "1110001101110111100011001101110100101100111100011110000000010000010000011221121111111212211212212211222212111121112221121222222221121121221211221111111111111", "positions_angstrom": [[10.192, 2.826, 10.86], [4.131, 1.136, 12.135], [6.99, 2.857, 10.006], [8.991, 2.382, 6.509], [5.299, 9.043, 7.408], [9.316, 6.219, 5.423], [3.737, 10.243, 12.706], [9.396, 1.448, 11.245], [4.609, 7.704, 7.991], [2.011, 5.206, 11.374], [6.67, 2.054, 12.645], [1.748, 10.054, 10.195], [9.418, 9.768, 7.771], [10.367, 0.316, 11.791], [7.059, 5.483, 9.964], [2.643, 6.641, 10.925], [4.354, 5.173, 9.67], [3.86, 3.095, 8.297], [1.38, 1.75, 6.868], [6.755, 5.609, 5.416], [5.769, 1.109, 11.681], [4.688, 7.716, 9.622], [10.026, 8.776, 5.422], [5.055, 3.831, 6.157], [6.225, 3.669, 12.251], [8.648, 0.841, 9.964], [8.08, 2.36, 7.863], [4.256, 6.495, 10.651], [9.88, 4.422, 10.988], [4.178, 2.367, 13.232], [10.437, 7.407, 7.621], [8.264, 1.792, 12.358], [5.292, 5.45, 6.089], [2.692, 6.386, 6.44], [2.601, 0.776, 9.602], [8.342, 5.941, 9.049], [5.098, 6.256, 11.981], [9.694, 5.317, 9.662], [0.071, 2.704, 6.782], [8.96, 0.892, 5.805], [1.983, 4.297, 9.979], [0.639, 9.42, 11.218], [0.445, 5.222, 11.864], [2.132, 1.227, 16.812], [9.948, 10.167, 6.272], [8.339, 5.241, 7.608], [8.464, 3.611, 5.59], [7.505, 1.583, 9.115], [3.466, 1.261, 15.909], [0.902, 8.537, 12.472], [1.326, 2.646, 16.71], [4.161, 2.634, 6.774], [5.199, 0.071, 7.923], [8.218, 5.172, 5.989], [0.951, 0.298, 6.27], [2.693, 2.35, 6.103], [10.4, 7.28, 5.99], [2.547, 5.174, 7.533], [3.906, 0.121, 8.902], [10.139, 8.673, 10.102], [8.208, 7.57, 8.89], [5.4, 6.366, 7.456], [3.919, 6.022, 5.406], [6.625, 0.3, 8.631], [1.715, 1.569, 8.432], [3.186, 1.658, 10.851], [4.995, 1.237, 6.797], [9.597, 8.398, 8.621], [3.162, 4.442, 8.861], [3.12, 7.67, 7.334], [1.366, 6.71, 5.588], [7.084, 4.188, 10.945], [6.222, 2.685, 16.729], [1.299, 9.894, 24.297], [1.3, 6.396, 24.302], [6.575, 1.8, 14.212], [3.615, 4.7, 20.103], [1.297, 2.893, 24.298], [4.944, 2.426, 15.26], [9.674, 6.464, 20.581], [3.585, 1.147, 20.18], [2.352, 6.4, 20.113], [2.322, 2.846, 20.378], [4.826, 6.354, 20.622], [4.93, 9.919, 20.721], [3.704, 4.646, 22.288], [7.7, 8.567, 18.532], [8.954, 4.652, 22.287], [2.45, 8.145, 23.873], [5.02, 8.476, 18.631], [-0.247, 9.832, 20.515], [8.957, 8.144, 22.288], [2.383, 8.203, 18.367], [2.446, 1.144, 23.87], [6.225, 1.147, 22.485], [1.233, 6.447, 18.373], [-0.136, 9.894, 22.768], [5.115, 6.396, 22.772], [3.678, 8.095, 20.041], [8.944, 8.308, 20.044], [8.95, 1.15, 22.285], [0.979, 4.646, 22.483], [8.99, 9.898, 24.236], [8.988, 2.898, 24.238], [7.348, 4.284, 19.291], [8.992, 6.396, 24.244], [1.28, 10.362, 16.658], [1.826, 6.153, 16.546], [1.122, 9.76, 18.718], [9.01, 4.644, 20.144], [6.229, 4.647, 22.482], [2.404, 1.224, 18.433], [9.966, 2.884, 20.562], [2.225, 4.529, 18.516], [3.7, 1.145, 22.288], [6.551, 6.395, 24.301], [3.741, 9.897, 24.246], [7.507, 1.353, 18.946], [6.009, 2.876, 18.691], [7.696, 1.146, 23.87], [2.444, 9.915, 20.244], [3.741, 6.393, 24.241], [7.7, 8.145, 23.872], [0.984, 8.145, 22.482], [2.446, 4.643, 23.872], [6.548, 2.898, 24.299], [6.231, 8.144, 22.484], [5.111, 2.897, 22.772], [6.55, 9.894, 24.298], [8.99, 0.997, 20.185], [4.987, 1.035, 18.711], [5.112, 9.895, 22.773], [7.711, 9.909, 20.65], [-0.131, 8.1, 18.543], [-0.139, 2.896, 22.769], [-0.254, 4.675, 18.586], [7.698, 4.646, 23.871], [0.975, 1.145, 22.481], [0.984, 2.954, 18.862], [-0.137, 6.397, 22.772], [4.937, 2.906, 20.591], [6.273, 9.932, 19.192], [3.706, 8.151, 22.291], [3.738, 2.895, 24.24], [6.403, 6.376, 17.2], [4.52, 4.554, 13.107], [4.64, 4.353, 18.326], [3.123, 4.673, 16.754], [3.059, 8.598, 14.786], [2.724, 4.606, 12.627], [1.318, 2.307, 13.644], [6.807, 8.824, 11.489], [-0.151, 1.113, 18.7], [4.338, 4.288, 15.168], [8.47, 4.476, 11.772], [8.813, 1.242, 16.152], [-0.111, 6.729, 14.357]]}, "run_times": ["melt and quench of 2 cells with the learned potential PET-MAD, 64 runs (157 atoms): 2,923 to 5,324 s each on 4 vCPUs (AMD EPYC, Intel Xeon).", "r²SCAN relaxation, 126 runs (157 atoms): 111 to 1,093 s each on 16 vCPUs (AMD EPYC, Intel Xeon).", "HSE06 single point, 4 runs (157 atoms): 379 to 848 s each on 16 vCPUs (AMD EPYC, Intel Xeon)."]}